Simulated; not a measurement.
{"formula": "MoRhPd4", "space_group": "P2/m", "property": "plasma frequency and Fermi velocity", "method": {"name": "r²SCAN", "program": "The DFT code and BoltzTraP2 26.3.1", "known_error": "In our tests on 28 metals, its plasma frequencies missed the measured ones by 13% in the median and were mostly too high, most of all in the magnets Fe and FeSn, at 1.7 and 2.6 times the measured."}, "notes": ["BoltzTraP2 interpolated the bands from 4539 irreducible k-points. The sums over the Fermi surface are at 300 K, without spin–orbit coupling. The plasma frequency is Drude's, unscreened. All electrons are taken to have one mean free path λ, which isn't calculated. Correlations that make electrons heavier are left out.", "These are the figures of the magnetic order that is given, and can change much with that order."], "caution": "The crystal's structure or ground state is in some doubt; see the notes after the results.", "values": {"plasma_frequency_eV": 5.05, "rms_fermi_velocity_1e5_m_per_s": 4.03, "resistivity_times_mean_free_path_1e-16_ohm_m2": 8.8, "lowest_plasma_frequency_eV": 3.57, "highest_plasma_frequency_eV": 6.32, "resistivity_times_mean_free_path_along_best_axis_1e-16_ohm_m2": 5.84, "resistivity_times_mean_free_path_along_worst_axis_1e-16_ohm_m2": 15.7, "spin_polarisation_of_current_percent": 3}, "structure": {"cell": {"a": 4.761, "b": 2.75, "c": 6.745, "beta": 90.18}, "sites": [["Mo", "1a", 0, 0, 0], ["Rh", "1e", 0.5, 0.5, 0], ["Pd", "2m", 0.3274, 0, 0.3252], ["Pd", "2n", 0.1667, 0.5, 0.6717]], "relaxed_in": "r²SCAN", "starting_structure": "a calculated one from the Alexandria database"}, "ground_state": {"method": "r²SCAN", "program": "dft", "energy_above_hull_meV_per_atom": 85, "magnetic_order": "ferromagnetic", "kind_of_order_is_decided_in_this_method": false}, "notes_on_the_results": {"notes": ["The plasma frequency is 6.32 eV along b, 4.87 at 14° from a and 3.57 at 14° from the normal to the ab plane, with a root mean square of 5.05.", "The resistivity times λ is 5.84 × 10⁻¹⁶ Ω m² along b, 9.44 at 14° from a and 15.7 at 14° from the normal to the ab plane, with a harmonic mean of 8.80.", "The mean plasma frequency is 3.62 eV for the majority spin and 3.51 eV for the minority spin, which add in squares. In these sums the two spins have 0.44 and 0.44 states per eV and atom, with root-mean-square velocities of 4.09 and 3.97 × 10⁵ m/s. With one relaxation time, the current's spin polarisation is 3%, in favour of the majority spin.", "The remaining notes are on the crystal's structure and ground state.", "The magnetic order is undecided, since the lowest states are too close to rank with confidence. DFT often gives a metal weak moments that the real one lacks, so this one's may not be real."]}, "run_times": {"this_property": ["r²SCAN single point with band energies, 16 runs (6 atoms, 972 k-points, spin-polarised): from 18 s (bands at 568 k-points) to 55 s (bands at 320 k-points) on 16 vCPUs, summing to 6.9 min.", "BoltzTraP2, band interpolation and Boltzmann transport, 3 runs (6 atoms, 22 bands): from 8 s (216 irreducible k-points) to 25 s (1,633 irreducible k-points) on 4 vCPUs (AMD EPYC), summing to 44 s.", "BoltzTraP2, band interpolation and Boltzmann transport (6 atoms, 22 bands, 4,539 irreducible k-points): 60 s on 32 vCPUs (Intel Xeon).", "Together these used 2.4 vCPU-hours."]}}